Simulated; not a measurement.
{"material": "amorphous Y₀.₆Zr₀.₄O₁.₇ on InGaP₂", "family": "amorphous insulators on silicon, germanium and other cubic channels", "design": {"channel": "InGaP2", "host": "Y", "guest": "Zr", "share": 0.4, "nitrogen": 0}, "what": "one periodic stack of amorphous Y₀.₆Zr₀.₄O₁.₇ and InGaP₂(001), with two interfaces", "formula": "Ga24In24Y28Zr19O92P40", "method": "A stack is periodic, with two abrupt interfaces on InGaP₂(001), and has no native oxide, interlayer, hydrogen or fixed charge. Both of the channel's faces end in Ga and In. The insulator has just enough extra anions to take the electrons of the faces' cut bonds. The channel is an unstrained, ordered cell of eight atoms, and not a random alloy. The insulator was melted and quenched between the faces by the learned potential PET-MAD, with every mass set to 25 u, under restraints that keep the channel whole, its back bonds free of anions, the anions apart and the film unpolarised. Then r²SCAN relaxed it for up to about eight steps at one k-point, with the channel's inner planes held, and lined up the two sides by the potentials at their atoms. The insulator's edges are medians over 6 cells of the glass alone, which PET-MAD quenched and r²SCAN relaxed. They are from PBE0 with 1/ε∞ of exact exchange, in one snapshot of PET-MAD's zero-point and 300 K vibrations. The channel's edges are HSE06's at r²SCAN's lattice, with the valence edge raised as spin–orbit coupling raises r²SCAN's. The code is our DFT code, but for the channel's lattice and spin–orbit shift and the glass's ε∞, which are VASP's.", "check_against_measurements": {"summary": "This method failed its check, against internal photoemission from one group on 12 channels and photoemission from seven groups on silicon. Between channels, a change in the insulator's conduction edge over the channel's valence edge was 0.68 eV off (root mean square), where 0.5 was allowed and predicting no change gives 0.70. A change of insulator was 0.69 eV off for electrons, against 0.64, and 0.87 for holes, against 0.92. Without silica, both were about twice as far off as predicting no change. Against internal photoemission, the conduction edges of insulators other than silica lay 0.5 eV too low on silicon, on average, and 0.5 eV too high on germanium. Barriers for holes were 0.7 eV too high on average, and Al₂O₃'s and HfO₂'s on silicon 0.9 to 2.3 eV too high. Nine of the alloy channels weren't compared, SiGe among them. The channel's gap, which the barrier for electrons subtracts, is unchecked, as are the density, the permittivity and the bonds.", "properties": {}}, "caveats": ["The potential feels no long-range field, and it sets where the ions near the interface end up, and so the interface's dipole. Melting eight pairs again in r²SCAN moved their mean barriers by up to 0.7 eV, and the standard errors leave that out.", "A stack has a gap if r²SCAN gives it over 0.3 eV at its one k-point. The others are averaged in, and the mean is unsound if they are the majority.", "By our own rule, a cell is partly crystallised if its cations' strongest Bragg peak is over half a perfect crystal's. Glassy ones have 0.15 to 0.4 of it, and some lie between.", "The hybrid's gaps of these glasses can miss those of real films by about 2 eV either way. Silica's is 9.9 eV against a measured 8.9 (Afanas'ev and Stesmans, 2000)."], "this_stack": {"electron_barrier_ev": 1.547, "hole_barrier_ev": 2.543, "r2scan_gap_at_one_k_point_ev": 1.976}, "mean_of_all_stacks": {"electron_barrier_ev": 1.695, "hole_barrier_ev": 2.395, "percent_with_a_gap": 100.0}, "partly_crystallised": false, "strongest_bragg_peak_of_the_cations": 0.482, "mean_atom_of_the_channel_faces": {"bonds_to_insulator_anions": 2.125, "bonds_to_insulator_cations": 0.062, "bonds_along_the_face": 0.0, "share_with_under_four_bonds": 0.0}, "largest_force_left_ev_angstrom": 0.037, "quench_ps": 13.8, "structure_from_learned_potential": {"lattice_angstrom": [[11.355, 0.0, 0.0], [0.0, 11.355, 0.0], [0.0, 0.0, 31.689]], "sites_fractional": [["Ga", 0.0103, 0.0324, 0.4436], ["In", 0.2604, 0.238, 0.4684], ["Ga", 0.0111, 0.4853, 0.4366], ["In", 0.1908, 0.7227, 0.4541], ["Ga", 0.512, 0.9648, 0.4419], ["In", 0.7773, 0.2886, 0.4546], ["Ga", 0.5052, 0.5222, 0.4502], ["In", 0.7547, 0.718, 0.4488], ["P", 0.1381, 0.3562, 0.4028], ["P", 0.3914, 0.122, 0.4103], ["P", 0.1064, 0.8789, 0.4047], ["P", 0.3679, 0.6337, 0.4094], ["P", 0.612, 0.3806, 0.4073], ["P", 0.879, 0.1441, 0.4032], ["P", 0.63, 0.8523, 0.3998], ["P", 0.8881, 0.6159, 0.3987], ["Ga", 0.0059, 0.2551, 0.358], ["In", 0.2535, 0.0034, 0.3611], ["Ga", 0.9985, 0.7525, 0.3573], ["In", 0.2523, 0.4994, 0.3591], ["Ga", 0.4991, 0.249, 0.3616], ["In", 0.7519, 0.0029, 0.3591], ["Ga", 0.4942, 0.7452, 0.3586], ["In", 0.7431, 0.4947, 0.3571], ["P", 0.1144, 0.125, 0.3135], ["P", 0.3856, 0.375, 0.3135], ["P", 0.1144, 0.625, 0.3135], ["P", 0.3856, 0.875, 0.3135], ["P", 0.6144, 0.125, 0.3135], ["P", 0.8856, 0.375, 0.3135], ["P", 0.6144, 0.625, 0.3135], ["P", 0.8856, 0.875, 0.3135], ["Ga", 0.0, 0.0, 0.2687], ["In", 0.25, 0.25, 0.2687], ["Ga", 0.0, 0.5, 0.2687], ["In", 0.25, 0.75, 0.2687], ["Ga", 0.5, 0.0, 0.2687], ["In", 0.75, 0.25, 0.2687], ["Ga", 0.5, 0.5, 0.2687], ["In", 0.75, 0.75, 0.2687], ["P", 0.1144, 0.375, 0.2239], ["P", 0.3856, 0.125, 0.2239], ["P", 0.1144, 0.875, 0.2239], ["P", 0.3856, 0.625, 0.2239], ["P", 0.6144, 0.375, 0.2239], ["P", 0.8856, 0.125, 0.2239], ["P", 0.6144, 0.875, 0.2239], ["P", 0.8856, 0.625, 0.2239], ["Ga", 0.0, 0.25, 0.1792], ["In", 0.25, 0.0, 0.1792], ["Ga", 0.0, 0.75, 0.1792], ["In", 0.25, 0.5, 0.1792], ["Ga", 0.5, 0.25, 0.1792], ["In", 0.75, 0.0, 0.1792], ["Ga", 0.5, 0.75, 0.1792], ["In", 0.75, 0.5, 0.1792], ["P", 0.1144, 0.125, 0.1344], ["P", 0.3856, 0.375, 0.1344], ["P", 0.1144, 0.625, 0.1344], ["P", 0.3856, 0.875, 0.1344], ["P", 0.6144, 0.125, 0.1344], ["P", 0.8856, 0.375, 0.1344], ["P", 0.6144, 0.625, 0.1344], ["P", 0.8856, 0.875, 0.1344], ["Ga", 0.9952, 0.0033, 0.09], ["In", 0.2471, 0.255, 0.0898], ["Ga", 0.0049, 0.5015, 0.085], ["In", 0.2501, 0.7465, 0.088], ["Ga", 0.5019, 0.9936, 0.0917], ["In", 0.7536, 0.2496, 0.0909], ["Ga", 0.4997, 0.4996, 0.0885], ["In", 0.757, 0.7434, 0.0875], ["P", 0.1234, 0.375, 0.0386], ["P", 0.3837, 0.1175, 0.0501], ["P", 0.1006, 0.8735, 0.0452], ["P", 0.3851, 0.6226, 0.0423], ["P", 0.6199, 0.3685, 0.0456], ["P", 0.8816, 0.1277, 0.0429], ["P", 0.6112, 0.8685, 0.0464], ["P", 0.8942, 0.6307, 0.0351], ["Ga", 0.0154, 0.2304, 0.9979], ["In", 0.235, 0.0082, 0.0082], ["Ga", 0.9636, 0.8127, 0.991], ["In", 0.2743, 0.4887, 0.9899], ["Ga", 0.5032, 0.2284, 0.0059], ["In", 0.7208, 0.0153, 0.0036], ["Ga", 0.5242, 0.7297, 0.998], ["In", 0.75, 0.4965, 0.9984], ["Zr", 0.5752, 0.917, 0.7243], ["O", 0.6289, 0.443, 0.7683], ["O", 0.3907, 0.5593, 0.9445], ["O", 0.0603, 0.3635, 0.6973], ["O", 0.9269, 0.9262, 0.678], ["Zr", 0.4957, 0.0269, 0.5265], ["O", 0.989, 0.3493, 0.8623], ["O", 0.7119, 0.0187, 0.7418], ["Y", 0.071, 0.6088, 0.6352], ["O", 0.1679, 0.965, 0.8646], ["Y", 0.3183, 0.0826, 0.6939], ["O", 0.8352, 0.9041, 0.9709], ["Y", 0.7699, 0.5728, 0.8875], ["O", 0.928, 0.7915, 0.7506], ["O", 0.1979, 0.3808, 0.5066], ["O", 0.745, 0.4018, 0.8477], ["O", 0.2254, 0.7237, 0.776], ["O", 0.9041, 0.9422, 0.8283], ["O", 0.6482, 0.0879, 0.5661], ["O", 0.4573, 0.4783, 0.506], ["Y", 0.9872, 0.6873, 0.5359], ["Zr", 0.5288, 0.4501, 0.9377], ["Y", 0.8138, 0.7639, 0.6864], ["Y", 0.0473, 0.6271, 0.7519], ["O", 0.1657, 0.9638, 0.7776], ["O", 0.5997, 0.8652, 0.5593], ["O", 0.1152, 0.1168, 0.9752], ["O", 0.112, 0.1274, 0.4784], ["O", 0.8866, 0.5114, 0.5467], ["O", 0.1104, 0.7881, 0.6042], ["O", 0.424, 0.3446, 0.9764], ["O", 0.0006, 0.1026, 0.893], ["O", 0.6362, 0.5557, 0.5676], ["O", 0.7469, 0.0806, 0.8845], ["O", 0.4466, 0.8392, 0.7667], ["Zr", 0.0226, 0.1028, 0.536], ["O", 0.3028, 0.9925, 0.9477], ["O", 0.9203, 0.4533, 0.7639], ["Y", 0.737, 0.0612, 0.8124], ["O", 0.8773, 0.6784, 0.6125], ["Zr", 0.5803, 0.3943, 0.5441], ["O", 0.7128, 0.6507, 0.8224], ["O", 0.3935, 0.9775, 0.5779], ["O", 0.107, 0.5406, 0.5649], ["O", 0.5146, 0.3657, 0.6988], ["O", 0.1519, 0.0203, 0.5687], ["Y", 0.423, 0.6989, 0.9015], ["O", 0.4878, 0.8206, 0.95], ["O", 0.4423, 0.3451, 0.5829], ["O", 0.4703, 0.356, 0.8867], ["O", 0.7951, 0.2948, 0.7195], ["Zr", 0.043, 0.9286, 0.7335], ["O", 0.4297, 0.1369, 0.6384], ["O", 0.6347, 0.2226, 0.7928], ["O", 0.607, 0.6347, 0.4729], ["O", 0.7151, 0.4193, 0.9375], ["O", 0.1414, 0.7933, 0.5111], ["Zr", 0.7761, 0.3398, 0.7858], ["O", 0.2109, 0.4305, 0.6338], ["O", 0.4347, 0.9086, 0.6807], ["O", 0.929, 0.1804, 0.6386], ["O", 0.3599, 0.6682, 0.5591], ["Y", 0.5552, 0.4497, 0.833], ["O", 0.1784, 0.1447, 0.6451], ["O", 0.4703, 0.8447, 0.8558], ["O", 0.1841, 0.2139, 0.8203], ["Zr", 0.0225, 0.3965, 0.532], ["O", 0.2038, 0.2689, 0.9098], ["Zr", 0.8919, 0.4321, 0.6967], ["Y", 0.8255, 0.1065, 0.6979], ["Y", 0.048, 0.0733, 0.8206], ["O", 0.3775, 0.1603, 0.519], ["Y", 0.887, 0.9453, 0.9036], ["O", 0.1858, 0.4898, 0.7671], ["O", 0.0045, 0.6674, 0.8209], ["O", 0.7005, 0.3409, 0.5955], ["Y", 0.2695, 0.4485, 0.7022], ["Zr", 0.8546, 0.7714, 0.8162], ["O", 0.9327, 0.3814, 0.4733], ["Zr", 0.1803, 0.0875, 0.9122], ["Zr", 0.4851, 0.2629, 0.7518], ["O", 0.6681, 0.2993, 0.5053], ["O", 0.9743, 0.0793, 0.7458], ["O", 0.876, 0.2066, 0.8121], ["O", 0.6882, 0.8761, 0.8085], ["Zr", 0.7926, 0.1792, 0.5932], ["O", 0.4082, 0.341, 0.8038], ["O", 0.9259, 0.0055, 0.4929], ["O", 0.5696, 0.5753, 0.889], ["Y", 0.0607, 0.6853, 0.8939], ["Y", 0.0589, 0.9683, 0.6298], ["O", 0.6868, 0.1381, 0.6462], ["O", 0.671, 0.8879, 0.6684], ["Zr", 0.0739, 0.4045, 0.9138], ["Y", 0.3154, 0.762, 0.713], ["Y", 0.5375, 0.6976, 0.5347], ["O", 0.3176, 0.2622, 0.723], ["O", 0.4272, 0.898, 0.4889], ["Y", 0.2849, 0.8743, 0.8214], ["O", 0.207, 0.4482, 0.8519], ["Y", 0.2936, 0.481, 0.5581], ["Y", 0.5575, 0.9763, 0.623], ["O", 0.2506, 0.7053, 0.8628], ["O", 0.9592, 0.3054, 0.9497], ["Zr", 0.7936, 0.5266, 0.6019], ["O", 0.8586, 0.7578, 0.8807], ["O", 0.629, 0.0183, 0.4816], ["O", 0.1177, 0.2657, 0.5718], ["O", 0.3607, 0.1137, 0.8793], ["Y", 0.8408, 0.2555, 0.8906], ["O", 0.9475, 0.5388, 0.9072], ["O", 0.4808, 0.0907, 0.7354], ["O", 0.4049, 0.5935, 0.7083], ["O", 0.4447, 0.6078, 0.8156], ["O", 0.8227, 0.7677, 0.5071], ["Y", 0.2986, 0.157, 0.5853], ["Y", 0.4766, 0.0032, 0.9218], ["O", 0.6135, 0.6066, 0.9761], ["Zr", 0.3207, 0.2777, 0.8584], ["O", 0.5788, 0.1109, 0.9714], ["Y", 0.5881, 0.5495, 0.7147], ["Y", 0.2559, 0.8353, 0.561], ["O", 0.94, 0.4318, 0.6298], ["Y", 0.7651, 0.9437, 0.5272], ["O", 0.0651, 0.5934, 0.4761], ["O", 0.9395, 0.6072, 0.6942], ["O", 0.732, 0.5211, 0.667], ["O", 0.0352, 0.8238, 0.9394], ["Zr", 0.5649, 0.7572, 0.808], ["Zr", 0.0799, 0.2946, 0.6375], ["Y", 0.553, 0.2817, 0.6406], ["O", 0.8957, 0.0206, 0.5759], ["O", 0.6454, 0.7373, 0.7343], ["O", 0.1554, 0.5418, 0.9416], ["O", 0.1752, 0.9262, 0.689], ["O", 0.9093, 0.2446, 0.5455], ["Y", 0.0758, 0.3611, 0.803], ["O", 0.1725, 0.6394, 0.6928], ["Zr", 0.271, 0.5823, 0.8148]]}, "structure_after_r2scan": {"lattice_angstrom": [[11.355, 0.0, 0.0], [0.0, 11.355, 0.0], [0.0, 0.0, 31.689]], "sites_fractional": [["Ga", 0.0101, 0.0286, 0.4444], ["In", 0.2575, 0.2346, 0.4682], ["Ga", 0.01, 0.4809, 0.4357], ["In", 0.1879, 0.7204, 0.4555], ["Ga", 0.5118, 0.966, 0.441], ["In", 0.7756, 0.2832, 0.4549], ["Ga", 0.5035, 0.5195, 0.4497], ["In", 0.7498, 0.7176, 0.4471], ["P", 0.1382, 0.3524, 0.4026], ["P", 0.3915, 0.1232, 0.4103], ["P", 0.1069, 0.8762, 0.4052], ["P", 0.366, 0.6334, 0.4098], ["P", 0.6117, 0.3776, 0.4074], ["P", 0.8804, 0.1417, 0.4036], ["P", 0.6279, 0.8526, 0.3987], ["P", 0.8881, 0.615, 0.3985], ["Ga", 0.0049, 0.2535, 0.3577], ["In", 0.2532, 0.0027, 0.3616], ["Ga", 0.9988, 0.7521, 0.3573], ["In", 0.2513, 0.4986, 0.3594], ["Ga", 0.4989, 0.2487, 0.3612], ["In", 0.7525, 0.0032, 0.3591], ["Ga", 0.492, 0.7432, 0.3584], ["In", 0.742, 0.4936, 0.3574], ["P", 0.1144, 0.125, 0.3135], ["P", 0.3856, 0.375, 0.3135], ["P", 0.1144, 0.625, 0.3135], ["P", 0.3856, 0.875, 0.3135], ["P", 0.6144, 0.125, 0.3135], ["P", 0.8856, 0.375, 0.3135], ["P", 0.6144, 0.625, 0.3135], ["P", 0.8856, 0.875, 0.3135], ["Ga", 0.0, 0.0, 0.2687], ["In", 0.25, 0.25, 0.2687], ["Ga", 0.0, 0.5, 0.2687], ["In", 0.25, 0.75, 0.2687], ["Ga", 0.5, 0.0, 0.2687], ["In", 0.75, 0.25, 0.2687], ["Ga", 0.5, 0.5, 0.2687], ["In", 0.75, 0.75, 0.2687], ["P", 0.1144, 0.375, 0.2239], ["P", 0.3856, 0.125, 0.2239], ["P", 0.1144, 0.875, 0.2239], ["P", 0.3856, 0.625, 0.2239], ["P", 0.6144, 0.375, 0.2239], ["P", 0.8856, 0.125, 0.2239], ["P", 0.6144, 0.875, 0.2239], ["P", 0.8856, 0.625, 0.2239], ["Ga", 0.0, 0.25, 0.1792], ["In", 0.25, 0.0, 0.1792], ["Ga", 0.0, 0.75, 0.1792], ["In", 0.25, 0.5, 0.1792], ["Ga", 0.5, 0.25, 0.1792], ["In", 0.75, 0.0, 0.1792], ["Ga", 0.5, 0.75, 0.1792], ["In", 0.75, 0.5, 0.1792], ["P", 0.1144, 0.125, 0.1344], ["P", 0.3856, 0.375, 0.1344], ["P", 0.1144, 0.625, 0.1344], ["P", 0.3856, 0.875, 0.1344], ["P", 0.6144, 0.125, 0.1344], ["P", 0.8856, 0.375, 0.1344], ["P", 0.6144, 0.625, 0.1344], ["P", 0.8856, 0.875, 0.1344], ["Ga", 0.997, 0.0008, 0.0906], ["In", 0.2465, 0.2561, 0.0891], ["Ga", 0.0056, 0.5031, 0.0849], ["In", 0.2504, 0.746, 0.0882], ["Ga", 0.5009, 0.9959, 0.0911], ["In", 0.7521, 0.2507, 0.0911], ["Ga", 0.5032, 0.4984, 0.0879], ["In", 0.7555, 0.7447, 0.0872], ["P", 0.1231, 0.3784, 0.0378], ["P", 0.3879, 0.1239, 0.0487], ["P", 0.1044, 0.8751, 0.0449], ["P", 0.3892, 0.6255, 0.043], ["P", 0.6279, 0.3735, 0.0437], ["P", 0.8793, 0.1219, 0.0453], ["P", 0.6093, 0.8701, 0.0457], ["P", 0.8984, 0.638, 0.036], ["Ga", 0.0111, 0.2257, 0.0024], ["In", 0.238, 0.0117, 0.0078], ["Ga", 0.9669, 0.8191, 0.9905], ["In", 0.2869, 0.4929, 0.9895], ["Ga", 0.5094, 0.2363, 0.004], ["In", 0.7205, 0.0153, 0.0026], ["Ga", 0.5236, 0.7325, 0.9957], ["In", 0.7655, 0.502, 0.9953], ["Zr", 0.5598, 0.9236, 0.7223], ["O", 0.6206, 0.4359, 0.7671], ["O", 0.4019, 0.5839, 0.9462], ["O", 0.0602, 0.3778, 0.6954], ["O", 0.9281, 0.9361, 0.6829], ["Zr", 0.4918, 0.026, 0.5255], ["O", 0.9695, 0.3989, 0.8743], ["O", 0.7245, 0.9827, 0.7372], ["Y", 0.0664, 0.6126, 0.6327], ["O", 0.1824, 0.9945, 0.8637], ["Y", 0.3151, 0.0881, 0.6951], ["O", 0.8417, 0.9121, 0.9692], ["Y", 0.7883, 0.5588, 0.8861], ["O", 0.9351, 0.7943, 0.7553], ["O", 0.1964, 0.3768, 0.5068], ["O", 0.7363, 0.3972, 0.8455], ["O", 0.2124, 0.7464, 0.7731], ["O", 0.9306, 0.9384, 0.8285], ["O", 0.643, 0.087, 0.5663], ["O", 0.4553, 0.478, 0.5057], ["Y", 0.9755, 0.6774, 0.5329], ["Zr", 0.5361, 0.4699, 0.9387], ["Y", 0.8037, 0.7899, 0.6985], ["Y", 0.0451, 0.6283, 0.7484], ["O", 0.176, 0.9961, 0.7762], ["O", 0.594, 0.8638, 0.5584], ["O", 0.117, 0.124, 0.9767], ["O", 0.1104, 0.1227, 0.4798], ["O", 0.8799, 0.4983, 0.5433], ["O", 0.1221, 0.7928, 0.6108], ["O", 0.4302, 0.3568, 0.9757], ["O", 0.0038, 0.1182, 0.8933], ["O", 0.6331, 0.5541, 0.5671], ["O", 0.7618, 0.0787, 0.8784], ["O", 0.4471, 0.8515, 0.7675], ["Zr", 0.0193, 0.097, 0.5368], ["O", 0.3038, 0.0029, 0.947], ["O", 0.9146, 0.4619, 0.7623], ["Y", 0.7706, 0.0538, 0.8058], ["O", 0.8904, 0.6691, 0.601], ["Zr", 0.5774, 0.3918, 0.5433], ["O", 0.7208, 0.6492, 0.8205], ["O", 0.3898, 0.9777, 0.5771], ["O", 0.1023, 0.5357, 0.5644], ["O", 0.514, 0.3695, 0.6971], ["O", 0.1484, 0.0181, 0.5707], ["Y", 0.4308, 0.7112, 0.8977], ["O", 0.4928, 0.8291, 0.9485], ["O", 0.4408, 0.3427, 0.5824], ["O", 0.462, 0.3899, 0.887], ["O", 0.7992, 0.2999, 0.7172], ["Zr", 0.0439, 0.9367, 0.7393], ["O", 0.4262, 0.1367, 0.6383], ["O", 0.6599, 0.2053, 0.7824], ["O", 0.6049, 0.632, 0.472], ["O", 0.7183, 0.4243, 0.9355], ["O", 0.1341, 0.7876, 0.5131], ["Zr", 0.7763, 0.3413, 0.7836], ["O", 0.2142, 0.4252, 0.6327], ["O", 0.4215, 0.9102, 0.6796], ["O", 0.9268, 0.1792, 0.6394], ["O", 0.3572, 0.6675, 0.5586], ["Y", 0.5557, 0.467, 0.8329], ["O", 0.1759, 0.1469, 0.6469], ["O", 0.4718, 0.8655, 0.8553], ["O", 0.1718, 0.2517, 0.8244], ["Zr", 0.0204, 0.3895, 0.5307], ["O", 0.1899, 0.2945, 0.9127], ["Zr", 0.8871, 0.4413, 0.6943], ["Y", 0.8237, 0.1118, 0.6977], ["Y", 0.0589, 0.0976, 0.8214], ["O", 0.3728, 0.1589, 0.5189], ["Y", 0.9001, 0.9493, 0.9019], ["O", 0.1845, 0.5005, 0.7682], ["O", 0.0107, 0.6402, 0.8225], ["O", 0.699, 0.337, 0.5945], ["Y", 0.2641, 0.4493, 0.703], ["Zr", 0.8658, 0.7658, 0.8193], ["O", 0.9341, 0.374, 0.4719], ["Zr", 0.1856, 0.1103, 0.9138], ["Zr", 0.4926, 0.2687, 0.7517], ["O", 0.6634, 0.2953, 0.5047], ["O", 0.9525, 0.0778, 0.7537], ["O", 0.8939, 0.232, 0.8164], ["O", 0.7059, 0.876, 0.8162], ["Zr", 0.7902, 0.1748, 0.5928], ["O", 0.4235, 0.332, 0.8063], ["O", 0.9246, 0.9991, 0.4933], ["O", 0.5869, 0.5909, 0.8895], ["Y", 0.0702, 0.6842, 0.8996], ["Y", 0.0612, 0.9708, 0.6333], ["O", 0.6846, 0.1322, 0.6467], ["O", 0.6531, 0.8706, 0.6669], ["Zr", 0.0528, 0.4157, 0.9293], ["Y", 0.3062, 0.7647, 0.7105], ["Y", 0.5344, 0.695, 0.5333], ["O", 0.3241, 0.2653, 0.7249], ["O", 0.4254, 0.8984, 0.4875], ["Y", 0.2908, 0.8939, 0.8206], ["O", 0.2175, 0.4762, 0.852], ["Y", 0.2905, 0.4801, 0.5576], ["Y", 0.5531, 0.9733, 0.6211], ["O", 0.2501, 0.7282, 0.8621], ["O", 0.9381, 0.3022, 0.9573], ["Zr", 0.7922, 0.5241, 0.5991], ["O", 0.8765, 0.7538, 0.8816], ["O", 0.6275, 0.0176, 0.4814], ["O", 0.1118, 0.2609, 0.5722], ["O", 0.3588, 0.1476, 0.8847], ["Y", 0.8401, 0.2522, 0.8897], ["O", 0.9391, 0.5626, 0.9295], ["O", 0.4904, 0.0942, 0.7317], ["O", 0.4014, 0.5964, 0.7101], ["O", 0.4437, 0.6273, 0.818], ["O", 0.8133, 0.7644, 0.5063], ["Y", 0.296, 0.1569, 0.5852], ["Y", 0.4753, 0.0113, 0.9197], ["O", 0.6196, 0.6091, 0.9785], ["Zr", 0.3151, 0.3082, 0.8611], ["O", 0.5824, 0.1158, 0.9695], ["Y", 0.584, 0.549, 0.7128], ["Y", 0.2511, 0.8344, 0.562], ["O", 0.9368, 0.4317, 0.6289], ["Y", 0.7609, 0.9407, 0.5266], ["O", 0.0638, 0.5882, 0.4751], ["O", 0.9276, 0.6223, 0.6922], ["O", 0.7282, 0.5173, 0.6649], ["O", 0.0459, 0.8323, 0.9398], ["Zr", 0.5774, 0.7658, 0.8059], ["Zr", 0.0788, 0.2981, 0.6372], ["Y", 0.5509, 0.2797, 0.6397], ["O", 0.8895, 0.0179, 0.5761], ["O", 0.6375, 0.7391, 0.7407], ["O", 0.1632, 0.5481, 0.9439], ["O", 0.1699, 0.9315, 0.6928], ["O", 0.905, 0.2382, 0.5446], ["Y", 0.0594, 0.4022, 0.8137], ["O", 0.1692, 0.6362, 0.6916], ["Zr", 0.2656, 0.6069, 0.8137]]}, "definitions": "The barrier for holes is the channel's valence edge less the insulator's, and that for electrons is the insulator's conduction edge less the channel's. By our own rule, the glass's valence edge passes over one filled level for every 20 anions, which in oxides usually puts it 0.2 to 0.7 eV under the highest, and with nitrogen can put it further. Its conduction edge passes over up to as many empty levels that are spread over fewer than ten atoms.", "run_times": ["r²SCAN and HSE06 on the channel's crystal in our DFT code (8 atoms): 85 s on 16 vCPUs (Intel Xeon).", "melt, quench and vibrations of the glass with PET-MAD, 6 runs (100 atoms): 1,414 to 1,990 s each on 4 vCPUs (AMD EPYC).", "r²SCAN relaxation of the glass in our DFT code, 6 runs (100 atoms): 198 to 527 s each on 16 vCPUs (AMD EPYC, Intel Xeon).", "levels of the glass in our DFT code, once with HSE06 and twice with dielectric-dependent PBE0, 6 runs (100 atoms): 188 to 588 s each on 16 vCPUs (AMD EPYC, Intel Xeon).", "melt and quench of the insulator on the channel with PET-MAD, 10 runs (227 atoms): 833 to 1,449 s each on 16 vCPUs (AMD EPYC).", "r²SCAN relaxation of the stack in our DFT code, 10 runs (227 atoms): 212 to 388 s each on 16 vCPUs (AMD EPYC, Intel Xeon)."]}